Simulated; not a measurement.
{"formula": "NbCrP", "space_group": "P-62m", "property": "orbital make-up of the electronic states", "method": {"name": "r²SCAN, with Löwdin's projections of the states", "program": "our DFT code", "known_error": "In our tests on 61 crystals, our DFT code and VASP agreed within 0.05 eV on a centre and 1 point on a share nine times in ten, but another choice of orbitals often changes a share by 10 to 60% of itself, and typically moves a centre by 0.1 eV, or by 0.3 for an early metal's d and 0.7 for a metal's p."}, "notes": ["Our DFT code projects the states on free atoms' orbitals, made orthogonal by Löwdin's method, and our own script averages over energy, so counts and shares are approximate.", "A shell's centre is the mean energy of the middle 80% of its filled states, over all its element's atoms, and its marks are the means around their 10% and 90% points. Its count includes its share of the bonds, so a formally empty shell has one too.", "Energies are from the Fermi level, and states are counted down to −17 eV. A shell may have gaps between its marks, so its centre is a mean and needn't be a level. Weight in a distant band can pull a mark far out, and the centre too.", "Densities of states are of both spins, and are converged to about 5%, except beside narrow peaks and in dips. Those at the Fermi level are averaged over about 0.1 eV, so beside a steep edge they take in its tail.", "The rest of the states lies in shells that aren't named, such as most elements' outer s, or in no orbital, as between the atoms. Most metals' empty p shells aren't projected on, so their neighbours' counts and shares take in part of that weight.", "The remaining notes are on the crystal's structure and ground state.", "r²SCAN puts the magnetic metals Cr, Fe and Co too low in energy beside many of their compounds, so one that has been made can seem unstable, most of all where that element is among its competing phases.", "r²SCAN can give a metal moments that are too large, or that the real one lacks, and can choose the wrong order."], "caution": "The crystal's structure or ground state is in some doubt; see the notes after the results.", "values": {"filled_shells": {"Nb 4d": {"electrons_per_atom": 4.4, "centre_eV": -3.1, "lower_mark_eV": -7.4, "upper_mark_eV": -0.7}, "Cr 3d": {"electrons_per_atom": 5.2, "centre_eV": -2.12, "lower_mark_eV": -5.5, "upper_mark_eV": -0.5}, "P 3p": {"electrons_per_atom": 3.6, "centre_eV": -5.26, "lower_mark_eV": -6.9, "upper_mark_eV": -3.1}}, "states_at_the_fermi_level_per_eV_per_atom": 0.52, "mean_states_per_eV_per_atom_in_ranges_from_the_fermi_level": {"−1.5 to 0 eV": 0.77, "−0.3 to 0 eV": 0.59, "0 to 0.3 eV": 0.47, "0 to 1.5 eV": 0.66}, "shares_at_the_fermi_level_percent": {"Cr 3d": 53, "Nb 4d": 36, "P 3p": 5, "the rest": 6}, "states_at_the_fermi_level_per_eV_per_atom_of_its_element": {"Nb 4d": 0.56, "Cr 3d": 0.84, "P 3p": 0.076}}, "structure": {"cell": {"a": 6.364, "c": 3.507}, "sites": [["Nb", "3f", 0.4113, 0, 0], ["Cr", "3g", 0.7542, 0, 0.5], ["P", "1a", 0, 0, 0], ["P", "2d", "1/3", "2/3", 0.5]], "relaxed_in": "r²SCAN", "starting_structure": "a calculated one from the Open Quantum Materials Database"}, "ground_state": {"method": "r²SCAN", "program": "our DFT code", "energy_above_hull_meV_per_atom": 25, "magnetic_order": "antiferromagnetic"}, "notes_on_the_results": {"notes": ["Within 1.5 eV of the Fermi level the density of states, per eV and atom and averaged over about 0.1 eV, is highest (1.11) at −0.90 eV. It stays above half of that from −1.33 to −0.12 eV. Within 1.5 eV of the Fermi level it is lowest (0.31) at the lower end of that range.", "The remaining notes are on the crystal's structure and ground state.", "The crystal lies 25 meV per atom above another structure of this formula, one from the Materials Project in space group Pnma.", "A non-collinear magnetic order, of which none was calculated, is likely to be lower.", "In its magnetic order, a distortion strains the crystal by up to 0.3% and shifts atoms by up to 0.03 Å, which is averaged out in the structure that is given."]}, "run_times": {"this_property": ["Our DFT code, r²SCAN single point with density of states (18 atoms, 240 k-points, 1,254-point k-mesh for the density of states, spin-polarised): 4.4 min on 16 vCPUs (AMD EPYC)."]}}